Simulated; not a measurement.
{"formula": "RbBa2P5O15", "space_group": "Pc", "property": "relaxed structure and ground state", "method": {"name": "vdW-DF3-opt2", "program": "VASP 6.6.1", "in_general": "The crystal is relaxed with density functional theory in VASP, a plane-wave PAW code, using vdW-DF3-opt2, a nonlocal van der Waals functional, with spin. DFT starts from a learned potential's guess (PET-MAD or PET-OMat) where that lies near the starting structure, and from the starting structure too where the guess goes far. A few collinear magnetic orders are tried wherever a moment survives, and the relaxation keeps the starting symmetry unless such an order lowers it. All this is at 0 K, for perfectly ordered crystals, without zero-point energy, spin–orbit coupling or a Hubbard U. VASP gives the energies, forces and stresses, and our own optimiser moves the atoms and the cell, with the stress corrected for the finite cutoff."}, "values": {"volume_Å3_per_atom": 14.93, "density_g_per_cm3": 3.65, "formation_energy_eV_per_atom": -2.592, "band_gap_eV": 5.16, "least_direct_gap_eV": 5.2, "magnetic_order": "none"}, "structure": {"cell": {"a": 8.675, "b": 7.301, "c": 13.841, "beta": 128.4}, "sites": [["Rb", "2a", 0.0017, 0.1382, 0.0025], ["Ba", "2a", 0.1845, 0.3401, 0.3803], ["Ba", "2a", 0.592, 0.3738, 0.2897], ["P", "2a", 0.092, 0.3964, 0.607], ["P", "2a", 0.3925, 0.1604, 0.9852], ["P", "2a", 0.4179, 0.1504, 0.7825], ["P", "2a", 0.7593, 0.3477, 0.6184], ["P", "2a", 0.8073, 0.049, 0.1884], ["O", "2a", 0.199, 0.4512, 0.1994], ["O", "2a", 0.2386, 0.2276, 0.6427], ["O", "2a", 0.2972, 0.0131, 0.4812], ["O", "2a", 0.3265, 0.2139, 0.851], ["O", "2a", 0.3597, 0.329, 0.0338], ["O", "2a", 0.4206, 0.0531, 0.2745], ["O", "2a", 0.576, 0.3617, 0.4868], ["O", "2a", 0.5961, 0.2642, 0.8306], ["O", "2a", 0.6239, 0.1273, 0.0554], ["O", "2a", 0.7539, 0.1654, 0.6816], ["O", "2a", 0.8122, 0.1245, 0.2913], ["O", "2a", 0.8178, 0.501, 0.707], ["O", "2a", 0.9378, 0.2942, 0.6158], ["O", "2a", 0.9842, 0.0794, 0.1955], ["O", "2a", 0.9912, 0.4415, 0.474]], "relaxed_in": "vdW-DF3-opt2", "starting_structure": "a measured one from the Crystallography Open Database", "before_relaxation": {"space_group": "Pc", "cell": {"a": 8.681, "b": 7.312, "c": 13.837, "beta": 128.5}, "sites": [["Rb", "2a", 0, 0.1419, 0], ["Ba", "2a", 0.1846, 0.3415, 0.3802], ["Ba", "2a", 0.5922, 0.3731, 0.2901], ["P", "2a", 0.092, 0.395, 0.6084], ["P", "2a", 0.3895, 0.158, 0.984], ["P", "2a", 0.4145, 0.1497, 0.7819], ["P", "2a", 0.761, 0.3446, 0.6209], ["P", "2a", 0.8058, 0.0506, 0.1867], ["O", "2a", 0.1997, 0.4541, 0.1991], ["O", "2a", 0.2359, 0.2261, 0.6442], ["O", "2a", 0.291, 0.0118, 0.4781], ["O", "2a", 0.3274, 0.2117, 0.851], ["O", "2a", 0.3575, 0.3255, 0.0327], ["O", "2a", 0.4195, 0.0506, 0.2748], ["O", "2a", 0.5796, 0.3578, 0.4915], ["O", "2a", 0.5911, 0.2612, 0.8286], ["O", "2a", 0.6195, 0.1222, 0.0555], ["O", "2a", 0.7635, 0.1626, 0.6838], ["O", "2a", 0.8168, 0.1234, 0.2912], ["O", "2a", 0.8184, 0.4955, 0.7093], ["O", "2a", 0.9381, 0.2991, 0.6175], ["O", "2a", 0.9764, 0.0848, 0.1891], ["O", "2a", 0.9928, 0.4389, 0.4768]]}}, "measured": ["Measured at 173 K: a = 8.681 Å, b = 7.312 Å, c = 13.837 Å and β = 128.50° (Zhao et al., Journal of the American Chemical Society, 2014; COD 4121993). The relaxed volume is 0.1% smaller. In the measured cell, the relaxed fractional coordinates put every atom within 0.08 Å of its measured place."], "notes_on_the_results": {"notes": ["Relaxed RbBa₂P₅O₁₅: space group Pc, 46 atoms in the primitive cell, 14.93 Å³ per atom, 3.65 g/cm³", "Neighbours: Rb has 10 O at 2.80 to 3.54 Å [2 more O at 3.72 to 3.78 Å]. Ba1 and Ba2 have 8 O at 2.63 to 3.08 Å [more O from 3.46 Å]. P1, P2, P3, P4 and P5 have 4 O at 1.49 to 1.66 Å. O1, O5 and O15 have 1 P at 1.50 to 1.51 Å, 2 Ba at 2.71 to 2.94 Å and 1 Rb at 3.09 to 3.18 Å. O2 and O10 have 2 P at 1.61 to 1.66 Å (127 to 137° apart) and 1 Rb at 3.19 to 3.54 Å. O3 and O6 have 1 P at 1.49 to 1.50 Å, 1 Ba at 2.63 to 2.71 Å and 1 Rb at 2.97 to 3.28 Å. O4, O9 and O13 have 2 P at 1.60 to 1.64 Å (130 to 138° apart). O7 and O12 have 1 P at 1.50 Å and 2 Ba at 2.74 to 2.96 Å. O8 and O14 have 1 P at 1.49 to 1.50 Å, 1 Ba at 2.70 to 2.77 Å and 1 Rb at 2.80 to 2.91 Å. O11 has 1 P at 1.50 Å, 2 Ba at 2.63 and 3.08 Å and 1 Rb at 2.99 Å. The shortest Ba–P distance is 3.39 Å and Rb–P 3.55 Å.", "Formation energy: −2.592 eV per atom, from bcc Rb (space group Im-3m), bcc Ba (space group Im-3m), black P (space group Cmce; measured enthalpies usually start from red P or else from white P, which lies higher) and O₂ molecules.", "Magnetism: no moments survive from a start with parallel spins.", "Band gap (vdW-DF3-opt2): 5.16 eV, indirect, from the zone-boundary point k = (0.5, 0.5, 0) to Γ. The least direct gap is 5.20 eV, at Γ. Here k is in the reciprocal axes of the conventional cell."]}, "run_times": {"this_calculation": ["The learned potential PET-MAD, first guess at the structure, which DFT may not use (46 atoms): 21 s on 4 vCPUs (AMD EPYC).", "VASP, vdW-DF3-opt2 single point, 2 runs (46 atoms): 4.1 min (8 k-points, spin-polarised, light settings) and 6.5 min (36 k-points) on 32 vCPUs (Intel Xeon).", "The learned potential PET-OMat, finite-difference Hessian to precondition DFT's relaxation (46 atoms): 23 s on 4 vCPUs (AMD EPYC).", "VASP, vdW-DF3-opt2 relaxation (46 atoms, 8 k-points, 4 steps): 11 min on 32 vCPUs (AMD EPYC).", "VASP, vdW-DF3-opt2 single point with band energies (46 atoms, 18 k-points, bands at 81 k-points): 20 min on 32 vCPUs (Intel Xeon).", "Together these used 22 vCPU-hours."]}}